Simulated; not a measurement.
{"subject": "Diffusion of Zr along the coincidence interface of Ru(0001) with Ta-terminated WC-type TaN(0001)", "series": ["Solutes and the host's own atoms diffusing along the coincidence interface of Ru(0001) with Ta-terminated WC-type TaN(0001), in which the moving element changes", "Diffusion of Zr along interfaces of Ru (hcp), in which the liner or cap changes"], "method": "Plane-wave PAW r²SCAN, at a cutoff of 510 eV, with no spin–orbit coupling, zero-point energy, tunnelling or entropy. The periodic cell has 187 sites and one defect, 10.8 Å from its images. Its size is fixed, as are the atoms at its second interface, 13.0 Å away through the Ru and 10.9 Å on the other side. The perfect crystal's cell has 96 sites, and meshes that are about as dense. A learned potential proposed the defect's forms and the hops between them, some of several atoms at once, from 4.5 Å into the Ru, where heights are negative, to 1.0 Å beyond the interface. The guest wasn't tried on the sites of the TaN or inside that, where it may lie lower. An optimiser of ours then relaxed on r²SCAN's forces the forms that might be lowest, and the forms and saddles of the lowest routes, aiming at 0.03 eV/Å, on 4 k-points and with a Gaussian smearing of 0.25 eV. Those runs had no spin. It passed by those of the host's hops that the potential, corrected by the case's DFT results, put about 0.3 eV or more under their route's top. Hops in which atoms pass from site to site in a ring round the cell were left out. Each relaxed hop was traced from end to end, in steps that move no atom by more than about 1 Å, so a short one may have no points but its ends and its top. No frequencies were calculated. Each energy is a single point on 25 k-points, with a search for lower electronic states, extrapolated from a smearing of 0.15 eV. There the program solves a few k-points and interpolates to the rest, and the search's trials take a coarser mesh. The other methods are such single points on r²SCAN's deciding structures, on 25 k-points, scaled to their own volume of Ru: PBEsol (480 eV, lengths × 0.9954) and RPBE (480 eV, lengths × 1.0116). Lengths, charges and moments are r²SCAN's. A route is a chain of hops that carries Zr on without end, at least partly along the named direction, and its migration barrier is its highest point over that defect's lowest form. A guest and its vacancy or extra atom travel together, within about half the cell's width, so routes on which they part are left out. Each activation energy counts from the lowest state in its own cell, so where the interface binds the mover it can have a higher one than the crystal and still carry more. An activation energy adds the cost of forming that defect from the lowest state of Zr in the same cell, with the host's atoms taken from or given to the perfect crystal.", "known_errors": "In random cases without a gap, a second search, twice as hard and on another potential, changed the easiest direction's value by 0.03 eV on average (2% of the mean value), and by over 0.1 eV in 4 of 32, and the other direction's by 0.02 eV on average (1% of the mean value), and by over 0.1 eV in 3 of 32. In tests, mostly of metals' grain boundaries, a new search in a cell of about twice the area changed the easiest direction's value by 0.15 eV on average (8% of the mean value), and by over 0.1 eV in 7 of 12, and the other direction's by 0.13 eV on average (6% of the mean value), and by over 0.1 eV in 3 of 11. One ordered boundary or interface at 0 K isn't a real one, which is more disordered and has many routes.", "lab_check": "This sort missed its lab check, of activation energies along wires' interfaces. Differences between liners or caps were off by 0.39 eV, or 128% of their measured size. Real liners and caps are often amorphous, and ours are crystals.", "clean_interface": {"method": "r²SCAN", "surface_cells_of_wire_and_partner": [16, 13], "angle_between_their_shortest_lattice_vectors_deg": 13.9, "wire_strain_percent": 0, "partner_principal_strains_percent": [2.2, 2.2], "wire_thickness_A": 13.0, "partner_thickness_A": 10.9, "wire_atoms_in_a_full_layer": 16, "wire_atoms_added_at_the_interface": 0, "wires_outer_layers": [{"atoms": 16, "spacing_from_the_partners_first_layer_A": 2.29}], "pairs_across_the_interface": {"Ru-N": {"shortest_A": 3.73}, "Ru-Ta": {"shortest_A": 2.5, "within_3.79_A": {"pairs_per_nm2": 53.3, "mean_A": 3.03}}}, "work_of_separation_J_m2": 5.61, "work_of_parting_one_layer_within_the_wire_J_m2": 4.87, "found_by": "learned potentials' searches over translations and the number of the wire's atoms, with the lowest forms relaxed in r²SCAN. The orientation and termination were chosen, and the interface was kept sharp."}, "in_the_perfect_crystal": [{"defect": "Zr on a site", "searched": {"PET-MAD": {"starts": 5, "forms": 1}, "r²SCAN": {"forms": 1}}, "forms": [{"form": "A", "Zr": {"neighbours_A": {"Ru": [2.71, 2.71, 2.71, 2.71, 2.71, 2.71, 2.76, 2.76, 2.76, 2.76, 2.77, 2.77]}, "next_atom_beyond_those_A": 3.77, "Voronoi_volume_A3": 14.5, "from_the_nearest_Ru_site_A": 0.0, "Bader_charge_e": 1.58}, "over_the_lowest_form_eV": {"r²SCAN": 0.0}}], "lowest_form_over_the_lowest_state_of_Zr_here_eV": {"r²SCAN": 0.0, "PBEsol": 0.0, "RPBE": 0.0}}, {"defect": "Zr in place of Ru, with one Ru vacancy", "searched": {"PET-MAD": {"starts": 40, "forms": 10, "paths": 38}, "r²SCAN": {"forms": 4, "paths": 3}}, "forms": [{"form": "A", "Zr": {"neighbours_A": {"Ru": [2.63, 2.63, 2.66, 2.66, 2.77, 2.77, 2.81, 2.89, 2.89, 2.89, 2.89]}, "next_atom_beyond_those_A": 3.56, "Voronoi_volume_A3": 16.4, "from_the_nearest_Ru_site_A": 0.29, "Bader_charge_e": 1.59}, "emptiest_Ru_site_before_it_was_emptied": {"neighbours_A": {"Ru": [2.64, 2.64, 2.64, 2.64, 2.64, 2.64, 2.7, 2.7, 2.7, 2.7, 2.7, 2.7]}, "next_atom_beyond_those_A": 3.78, "Voronoi_volume_A3": 13.5}, "nearest_atom_to_that_site_now_A": 2.35, "Zr_to_that_A": 2.35, "over_the_lowest_form_eV": {"r²SCAN": 0.0}}, {"form": "B", "Zr": {"neighbours_A": {"Ru": [2.65, 2.65, 2.68, 2.7, 2.72, 2.72, 2.81, 2.81, 2.86, 2.86, 2.99]}, "next_atom_beyond_those_A": 3.56, "Voronoi_volume_A3": 16.2, "from_the_nearest_Ru_site_A": 0.24, "Bader_charge_e": 1.58}, "emptiest_Ru_site_before_it_was_emptied": {"neighbours_A": {"Ru": [2.64, 2.64, 2.64, 2.64, 2.64, 2.64, 2.7, 2.7, 2.7, 2.7, 2.7, 2.7]}, "next_atom_beyond_those_A": 3.78, "Voronoi_volume_A3": 13.5}, "nearest_atom_to_that_site_now_A": 2.46, "Zr_to_that_A": 2.46, "over_the_lowest_form_eV": {"r²SCAN": 0.1}}, {"form": "C", "Zr": {"neighbours_A": {"Ru": [2.71, 2.71, 2.71, 2.71, 2.71, 2.72, 2.76, 2.76, 2.77, 2.77, 2.77, 2.77]}, "next_atom_beyond_those_A": 3.77, "Voronoi_volume_A3": 14.5, "from_the_nearest_Ru_site_A": 0.01, "Bader_charge_e": 1.57}, "emptiest_Ru_site_before_it_was_emptied": {"neighbours_A": {"Ru": [2.64, 2.64, 2.64, 2.64, 2.64, 2.64, 2.7, 2.7, 2.7, 2.7, 2.7, 2.7]}, "next_atom_beyond_those_A": 3.78, "Voronoi_volume_A3": 13.5}, "nearest_atom_to_that_site_now_A": 2.61, "Zr_to_that_A": 4.68, "over_the_lowest_form_eV": {"r²SCAN": 0.42}}], "lowest_form_over_the_lowest_state_of_Zr_here_eV": {"r²SCAN": 2.4, "PBEsol": 2.6, "RPBE": 2.27}, "main_hops": [{"hop": 1, "between_forms": ["B", "B"], "atoms_that_move_A": [["Zr", 2.22]], "Zr_at_the_top": {"neighbours_A": {"Ru": [2.48, 2.5, 2.51, 2.54, 2.94, 2.94, 2.94, 2.94]}, "next_atom_beyond_those_A": 3.5, "Voronoi_volume_A3": 17.7, "Bader_charge_e": 1.56}, "top_over_its_two_ends_eV": {"r²SCAN": [0.84, 0.84]}, "top_over_the_lowest_form_eV": {"r²SCAN": 0.94}}, {"hop": 2, "between_forms": ["B", "one that isn't listed"], "atoms_that_move_A": [["Ru", 2.63]], "Ru_at_the_top": {"neighbours_A": {"Ru": [2.4, 2.45, 2.45, 2.55, 2.8, 2.8, 2.89, 2.89]}, "next_atom_beyond_those_A": 3.33, "Voronoi_volume_A3": 16.8, "Bader_charge_e": 0.03}, "top_over_the_lowest_form_eV": {"r²SCAN": 2.29}}, {"hop": 3, "between_forms": ["B", "C"], "atoms_that_move_A": [["Ru", 2.6]], "Ru_at_the_top": {"neighbours_A": {"Ru": [2.39, 2.44, 2.44, 2.56, 2.81, 2.81, 2.82, 2.82]}, "next_atom_beyond_those_A": 3.44, "Voronoi_volume_A3": 16.7, "Bader_charge_e": 0.03}, "top_over_its_two_ends_eV": {"r²SCAN": [2.26, 1.94]}, "top_over_the_lowest_form_eV": {"r²SCAN": 2.35}}], "lowest_route_in_any_direction": {"hops_in_a_repeat": 6, "repeat_A": 2.7, "highest_hop": 3, "migration_barrier_eV": {"r²SCAN": 2.35, "PBEsol": 2.42, "RPBE": 2.16}}}, {"defect": "Zr as an interstitial, or on a site beside an interstitial Ru atom", "not_calculated": "The learned potential put this defect's forms, and any routes that it found, over 1 eV above another's."}], "at_the_interface": [{"defect": "Zr on a site", "searched": {"PET-MAD": {"starts": 28, "forms": 12}, "r²SCAN": {"forms": 2}}, "forms": [{"form": "A", "Zr": {"height_A": -3.16, "neighbours_A": {"Ru": [2.66, 2.72, 2.73, 2.75, 2.75, 2.76, 2.76, 2.77, 2.77, 2.79, 2.8, 2.8]}, "next_atom_beyond_those_A": 3.58, "Voronoi_volume_A3": 14.8, "from_the_nearest_Ru_site_A": 0.11, "Bader_charge_e": 1.6}, "over_the_lowest_form_eV": {"r²SCAN": 0.0}}, {"form": "B", "Zr": {"height_A": -3.17, "neighbours_A": {"Ru": [2.66, 2.72, 2.73, 2.75, 2.75, 2.75, 2.76, 2.76, 2.76, 2.77, 2.78, 2.79]}, "next_atom_beyond_those_A": 3.68, "Voronoi_volume_A3": 14.7, "from_the_nearest_Ru_site_A": 0.1, "Bader_charge_e": 1.59}, "over_the_lowest_form_eV": {"r²SCAN": 0.02}}], "lowest_form_over_the_lowest_state_of_Zr_here_eV": {"r²SCAN": 0.0, "PBEsol": 0.0, "RPBE": 0.0}}, {"defect": "Zr in place of Ru, with one Ru vacancy", "searched": {"PET-MAD": {"starts": 292, "forms": 280, "paths": 772}, "r²SCAN": {"forms": 22, "paths": 15, "further_tops_looked_at": 16}}, "forms": [{"form": "A", "Zr": {"height_A": -2.9, "neighbours_A": {"Ru": [2.63, 2.65, 2.67, 2.71, 2.78, 2.79, 2.86, 2.92, 2.93, 2.99, 2.99]}, "next_atom_beyond_those_A": 3.36, "Voronoi_volume_A3": 16.9, "from_the_nearest_Ru_site_A": 0.48, "Bader_charge_e": 1.61}, "emptiest_Ru_site_before_it_was_emptied": {"height_A": -1.25, "neighbours_A": {"Ta": [2.5], "Ru": [2.56, 2.6, 2.63, 2.64, 2.64, 2.64, 2.71, 2.73, 2.79]}, "next_atom_beyond_those_A": 3.45, "Voronoi_volume_A3": 14.2}, "nearest_atom_to_that_site_now_A": 2.09, "Zr_to_that_A": 2.09, "over_the_lowest_form_eV": {"r²SCAN": 0.0}}, {"form": "B", "Zr": {"height_A": -3.21, "neighbours_A": {"Ru": [2.6, 2.68, 2.7, 2.71, 2.75, 2.8, 2.83, 2.83, 2.84, 2.85, 2.99, 3.22]}, "next_atom_beyond_those_A": 3.61, "Voronoi_volume_A3": 16.1, "from_the_nearest_Ru_site_A": 0.33, "Bader_charge_e": 1.59}, "emptiest_Ru_site_before_it_was_emptied": {"height_A": -3.31, "neighbours_A": {"Ru": [2.56, 2.6, 2.61, 2.65, 2.66, 2.69, 2.69, 2.71, 2.71, 2.71, 2.72, 2.74]}, "next_atom_beyond_those_A": 3.71, "Voronoi_volume_A3": 13.4}, "nearest_atom_to_that_site_now_A": 2.29, "Zr_to_that_A": 2.42, "over_the_lowest_form_eV": {"r²SCAN": 0.86}}, {"form": "C", "Zr": {"height_A": -3.19, "neighbours_A": {"Ru": [2.59, 2.68, 2.71, 2.73, 2.76, 2.81, 2.81, 2.81, 2.86, 2.88, 2.91]}, "next_atom_beyond_those_A": 3.66, "Voronoi_volume_A3": 16.2, "from_the_nearest_Ru_site_A": 0.11, "Bader_charge_e": 1.59}, "emptiest_Ru_site_before_it_was_emptied": {"height_A": -3.31, "neighbours_A": {"Ru": [2.6, 2.62, 2.63, 2.63, 2.64, 2.66, 2.68, 2.69, 2.7, 2.71, 2.72, 2.74]}, "next_atom_beyond_those_A": 3.64, "Voronoi_volume_A3": 13.4}, "nearest_atom_to_that_site_now_A": 2.06, "Zr_to_that_A": 2.69, "over_the_lowest_form_eV": {"r²SCAN": 1.27}}, {"form": "D", "Zr": {"height_A": -3.21, "neighbours_A": {"Ru": [2.59, 2.66, 2.68, 2.72, 2.73, 2.74, 2.82, 2.83, 2.86, 2.92, 2.96]}, "next_atom_beyond_those_A": 3.5, "Voronoi_volume_A3": 16.2, "from_the_nearest_Ru_site_A": 0.23, "Bader_charge_e": 1.59}, "emptiest_Ru_site_before_it_was_emptied": {"height_A": -3.27, "neighbours_A": {"Ru": [2.62, 2.63, 2.64, 2.65, 2.65, 2.65, 2.66, 2.69, 2.7, 2.7, 2.74, 2.74]}, "next_atom_beyond_those_A": 3.74, "Voronoi_volume_A3": 13.5}, "nearest_atom_to_that_site_now_A": 2.5, "Zr_to_that_A": 2.54, "over_the_lowest_form_eV": {"r²SCAN": 1.56}}], "lowest_form_over_the_lowest_state_of_Zr_here_eV": {"r²SCAN": 0.95, "PBEsol": 1.08, "RPBE": 0.93}, "main_hops": [{"hop": 1, "between_forms": ["D", "C"], "atoms_that_move_A": [["Zr", 2.49], ["Ru", 0.87]], "Zr_at_the_top": {"height_A": -3.23, "neighbours_A": {"Ru": [2.45, 2.49, 2.55, 2.56]}, "next_atom_beyond_those_A": 2.88, "Voronoi_volume_A3": 17.6, "Bader_charge_e": 1.57}, "top_over_its_two_ends_eV": {"r²SCAN": [0.74, 1.03]}, "top_over_the_lowest_form_eV": {"r²SCAN": 2.29}}, {"hop": 2, "between_forms": ["one that isn't listed", "one that isn't listed"], "atoms_that_move_A": [["Ru", 3.17]], "Ru_at_the_top": {"height_A": -0.85, "neighbours_A": {"Ta": [2.37, 2.82], "Zr": [2.5], "Ru": [2.5, 2.52, 2.87]}, "next_atom_beyond_those_A": 3.21, "Voronoi_volume_A3": 17.1, "Bader_charge_e": -0.66}, "top_over_the_lowest_form_eV": {"r²SCAN": 2.82}}, {"hop": 3, "between_forms": ["D", "B"], "atoms_that_move_A": [["Ru", 2.7]], "Ru_at_the_top": {"height_A": -3.13, "neighbours_A": {"Ru": [2.39, 2.58, 2.63, 2.69, 2.77, 2.81, 2.87, 3.0], "Zr": [2.52]}, "next_atom_beyond_those_A": 3.24, "Voronoi_volume_A3": 16.4, "Bader_charge_e": -0.17}, "top_over_its_two_ends_eV": {"r²SCAN": [1.33, 2.02]}, "top_over_the_lowest_form_eV": {"r²SCAN": 2.88}}], "lowest_route_along_[2-1-10]": {"hops_in_a_repeat": 26, "repeat_A": {"[2-1-10]": 5.41, "[01-10]": 9.37}, "highest_hop": 3, "migration_barrier_eV": {"r²SCAN": 2.88, "PBEsol": 3.07, "RPBE": 2.71}}, "lowest_route_along_[01-10]": {"hops_in_a_repeat": 26, "repeat_A": {"[2-1-10]": 5.41, "[01-10]": 9.37}, "highest_hop": 3, "migration_barrier_eV": {"r²SCAN": 2.88, "PBEsol": 3.07, "RPBE": 2.71}}}, {"defect": "Zr as an interstitial, or on a site beside an interstitial Ru atom", "not_calculated": "The learned potential put this defect's forms, and any routes that it found, over 1 eV above another's."}], "result": {"in the perfect crystal": {"carried_in_r²SCAN_by": "Zr in place of Ru, with one Ru vacancy", "activation_energy_eV": {"r²SCAN": 4.75, "PBEsol": 5.02, "RPBE": 4.43}}, "along [2-1-10]": {"carried_in_r²SCAN_by": "Zr in place of Ru, with one Ru vacancy", "activation_energy_eV": {"r²SCAN": 3.84, "PBEsol": 4.15, "RPBE": 3.64}}, "along [01-10]": {"carried_in_r²SCAN_by": "Zr in place of Ru, with one Ru vacancy", "activation_energy_eV": {"r²SCAN": 3.84, "PBEsol": 4.15, "RPBE": 3.64}}, "segregation_energy_eV_negative_if_bound": {"r²SCAN": -0.35, "PBEsol": -0.35, "RPBE": -0.34}, "easiest_top_over_the_lowest_state_in_the_perfect_crystal_eV": {"r²SCAN": 3.48, "PBEsol": 3.81, "RPBE": 3.3}, "easiest_direction_less_the_perfect_crystal_eV": {"r²SCAN": -0.92, "PBEsol": -0.87, "RPBE": -0.79}, "agreement": "The methods agree on the sign. In r²SCAN, PBEsol and RPBE the activation energy is lower along the interface. They span 0.13 eV, or 14% of the largest.", "with_the_segregation_energy_counted": {"about": "That difference plus the segregation energy is the change in the activation energy of the flux of Zr, while it's dilute and in equilibrium with the perfect crystal. A strongly bound one soon fills its sites, and then gains less.", "easiest_direction_less_the_perfect_crystal_eV": {"r²SCAN": -1.27, "PBEsol": -1.22, "RPBE": -1.13}, "agreement": "The methods agree on the sign. In r²SCAN, PBEsol and RPBE that flux has a lower activation energy along the interface. They span 0.14 eV, or 11% of the largest."}, "log10_rates": {"about": "The common logarithm of (kT/h) exp(−E/kT), per second, with that activation energy as E. The prefactor is assumed, and entropies and correlation are left out, so it may be off by a few powers of ten.", "at_100_C": {"easiest direction": {"r²SCAN": -39.0, "PBEsol": -43.2, "RPBE": -36.3, "spread": 6.9}, "perfect crystal": {"r²SCAN": -51.3, "PBEsol": -54.9, "RPBE": -46.9, "spread": 8.0}}, "at_400_C": {"easiest direction": {"r²SCAN": -15.6, "PBEsol": -17.9, "RPBE": -14.1, "spread": 3.8}, "perfect crystal": {"r²SCAN": -22.4, "PBEsol": -24.4, "RPBE": -20.0, "spread": 4.4}}}}, "structures": {"of": "Zr in place of Ru, with one Ru vacancy, at the interface, relaxed in r²SCAN", "cell_A": [[10.8172, 0.0, 0.0], [-5.4086, 9.368, 0.0], [-5.4086, 3.1227, 23.8692]], "interface_at_z_A": 11.93, "symbols": "N N N N N N N N N N N N N Ta Ta Ta Ta Ta Ta Ta Ta Ta Ta Ta Ta Ta Ru Ru Ru Ru Ru Ru Ru Ru Ru Ru Ru Ru Ru Ru Ru Ru Ta Ta Ta Ta Ta Ta Ta Ta Ta Ta Ta Ta Ta N N N N N N N N N N N N N Ta Ta Ta Ta Ta Ta Ta Ta Ta Ta Ta Ta Ta N N N N N N N N N N N N N Ta Ta Ta Ta Ta Ta Ta Ta Ta Ta Ta Ta Ta Ru Ru Ru Ru Ru Ru Ru Ru Ru Ru Ru Ru Ru Ru Ru Ru Ru Ru Ru Ru Ru Ru Ru Ru Ru Ru Ru Ru Ru Ru Ru Ru Ru Ru Ru Ru Ru Ru Ru Ru Ru Ru Ru Ru Ru Ru Ru Ru Ru Ru Ru Ru Ru Ru Ru Ru Ru Ru Ru Ru Ru Ru Ru Ru Ru Ru Ru Ru Ru Ru Ru Ru Ru Ru Ru Ru Ru Ru Zr", "lowest_form_A": [[-4.16, 4.31, 20.25], [-6.24, 6.51, 20.22], [3.75, 3.62, 20.25], [2.49, 8.67, 20.22], [1.67, 5.8, 20.26], [0.85, 2.87, 20.22], [0.4, 10.81, 20.25], [-0.45, 7.92, 20.26], [-1.23, 5.02, 20.26], [-7.48, 11.51, 20.22], [-2.53, 10.08, 20.22], [-3.35, 7.19, 20.22], [-5.41, 9.37, 20.2], [-2.44, 3.79, 21.71], [-4.62, 5.99, 21.71], [5.4, 3.12, 21.71], [-6.66, 8.22, 21.67], [3.34, 5.36, 21.71], [-2.89, 11.74, 21.71], [-8.73, 10.37, 21.71], [1.23, 7.56, 21.71], [0.52, 4.52, 21.71], [-5.78, 11.02, 21.67], [-0.91, 9.58, 21.71], [-1.76, 6.65, 21.71], [-3.8, 8.86, 21.67], [-4.06, 8.63, 0.07], [-0.05, 1.54, 0.07], [-1.35, 3.87, 0.1], [-2.65, 6.15, 0.1], [-1.39, 8.6, 0.1], [2.66, 1.69, 0.11], [1.4, 4.0, 0.1], [-0.0, 6.24, 0.09], [1.24, 8.59, 0.1], [5.3, 1.58, 0.25], [4.12, 3.98, 0.25], [2.72, 6.27, 0.1], [4.09, 8.56, 0.07], [8.02, 1.46, 0.11], [6.79, 3.8, 0.25], [5.54, 6.21, 0.11], [-2.48, 3.75, 13.13], [-4.68, 6.0, 13.08], [5.38, 3.12, 13.09], [-6.7, 8.22, 13.1], [3.27, 5.38, 13.05], [2.48, 2.4, 13.05], [2.06, 10.34, 13.08], [1.16, 7.55, 13.06], [0.4, 4.58, 12.9], [-5.77, 11.01, 13.13], [-0.94, 9.6, 13.08], [-1.82, 6.69, 13.09], [-3.82, 8.87, 13.1], [-4.19, 4.32, 14.55], [4.53, 6.51, 14.56], [3.71, 3.63, 14.52], [2.46, 8.67, 14.56], [1.6, 5.79, 14.48], [0.82, 2.91, 14.51], [0.37, 10.81, 14.54], [-0.49, 7.92, 14.53], [-1.28, 5.04, 14.51], [-2.09, 2.13, 14.59], [-2.55, 10.09, 14.56], [-3.4, 7.2, 14.57], [-5.44, 9.36, 14.59], [-2.52, 3.83, 15.97], [-4.61, 6.0, 15.96], [5.38, 3.13, 15.95], [-6.69, 8.17, 15.96], [3.29, 5.3, 15.94], [2.47, 2.42, 15.94], [2.04, 10.32, 15.96], [1.2, 7.45, 15.94], [0.39, 4.58, 15.9], [-5.85, 11.05, 15.97], [-0.87, 9.61, 15.95], [-1.7, 6.72, 15.95], [-3.78, 8.89, 15.97], [-4.18, 4.32, 17.4], [-6.27, 6.48, 17.39], [3.72, 3.61, 17.39], [2.46, 8.65, 17.39], [1.64, 5.77, 17.38], [0.82, 2.9, 17.38], [0.39, 10.81, 17.39], [-0.44, 7.92, 17.39], [-1.26, 5.04, 17.39], [-7.51, 11.53, 17.4], [-2.52, 10.1, 17.39], [-3.35, 7.2, 17.39], [-5.43, 9.37, 17.39], [-2.5, 3.84, 18.83], [-4.59, 6.0, 18.83], [5.39, 3.12, 18.83], [-6.68, 8.17, 18.82], [3.31, 5.29, 18.82], [-2.92, 11.78, 18.82], [-8.76, 10.33, 18.83], [1.23, 7.45, 18.83], [0.41, 4.57, 18.82], [-5.83, 11.05, 18.82], [-0.86, 9.61, 18.83], [-1.68, 6.72, 18.83], [-3.76, 8.88, 18.82], [-5.39, 9.36, 2.24], [-1.36, 2.31, 2.25], [-2.68, 4.66, 2.28], [-4.02, 7.04, 2.26], [-2.71, 9.4, 2.26], [1.33, 2.35, 2.27], [0.01, 4.67, 2.23], [-1.34, 7.03, 2.23], [-0.01, 9.36, 2.27], [4.04, 2.36, 2.33], [2.73, 4.7, 2.27], [1.37, 7.03, 2.22], [2.73, 9.34, 2.26], [6.77, 2.3, 2.33], [5.46, 4.7, 2.32], [4.12, 7.02, 2.25], [4.09, 8.58, 4.38], [8.14, 1.54, 4.38], [6.8, 3.89, 4.41], [5.46, 6.26, 4.39], [-4.02, 8.59, 4.38], [0.02, 1.55, 4.38], [-1.32, 3.89, 4.4], [-2.67, 6.24, 4.37], [-1.33, 8.59, 4.38], [2.71, 1.56, 4.39], [1.38, 3.9, 4.35], [0.03, 6.25, 4.34], [1.38, 8.58, 4.36], [5.43, 1.55, 4.42], [4.1, 3.91, 4.4], [2.74, 6.25, 4.37], [2.75, 9.35, 6.55], [6.82, 2.34, 6.56], [5.46, 4.68, 6.55], [4.11, 7.01, 6.54], [-5.37, 9.36, 6.53], [-1.33, 2.34, 6.54], [-2.65, 4.68, 6.54], [-4.0, 7.03, 6.54], [-2.66, 9.37, 6.54], [1.37, 2.33, 6.54], [0.05, 4.68, 6.49], [-1.31, 7.03, 6.52], [0.05, 9.36, 6.54], [4.09, 2.33, 6.55], [2.76, 4.68, 6.49], [1.42, 7.02, 6.49], [4.12, 8.56, 8.66], [8.13, 1.48, 8.68], [6.8, 3.9, 8.68], [5.5, 6.24, 8.66], [-4.02, 8.6, 8.67], [0.03, 1.5, 8.66], [-2.65, 6.31, 8.68], [-1.3, 8.6, 8.65], [2.72, 1.57, 8.67], [1.43, 3.89, 8.56], [0.09, 6.27, 8.56], [1.42, 8.54, 8.64], [5.46, 1.55, 8.67], [4.11, 3.88, 8.65], [2.78, 6.19, 8.63], [2.72, 9.16, 10.84], [6.76, 2.39, 10.81], [5.39, 4.62, 10.8], [4.17, 6.94, 10.81], [-5.41, 9.33, 10.86], [-1.46, 2.23, 10.99], [-2.87, 4.81, 10.98], [-3.92, 7.12, 10.85], [-2.64, 9.43, 10.82], [1.23, 2.42, 10.8], [-1.14, 7.04, 10.72], [0.11, 9.37, 10.78], [4.14, 2.31, 10.83], [2.68, 4.54, 10.74], [1.42, 6.76, 10.72], [-1.18, 3.97, 9.04]], "top_of_the_easiest_route_A": [[-4.16, 4.31, 20.25], [-6.24, 6.51, 20.22], [3.75, 3.62, 20.25], [2.49, 8.67, 20.22], [1.67, 5.8, 20.26], [0.85, 2.87, 20.22], [0.4, 10.81, 20.25], [-0.45, 7.92, 20.26], [-1.23, 5.02, 20.26], [-7.48, 11.51, 20.22], [-2.53, 10.08, 20.22], [-3.35, 7.19, 20.22], [-5.41, 9.37, 20.2], [-2.44, 3.79, 21.71], [-4.62, 5.99, 21.71], [5.4, 3.12, 21.71], [-6.66, 8.22, 21.67], [3.34, 5.36, 21.71], [-2.89, 11.74, 21.71], [-8.73, 10.37, 21.71], [1.23, 7.56, 21.71], [0.52, 4.52, 21.71], [-5.78, 11.02, 21.67], [-0.91, 9.58, 21.71], [-1.76, 6.65, 21.71], [-3.8, 8.86, 21.67], [-4.06, 8.63, 0.07], [-0.05, 1.54, 0.07], [-1.35, 3.87, 0.1], [-2.65, 6.15, 0.1], [-1.39, 8.6, 0.1], [2.66, 1.69, 0.11], [1.4, 4.0, 0.1], [-0.0, 6.24, 0.09], [1.24, 8.59, 0.1], [5.3, 1.58, 0.25], [4.12, 3.98, 0.25], [2.72, 6.27, 0.1], [4.09, 8.56, 0.07], [8.02, 1.46, 0.11], [6.79, 3.8, 0.25], [5.54, 6.21, 0.11], [-2.52, 3.75, 13.17], [-4.74, 5.97, 13.07], [5.34, 3.14, 13.06], [-6.7, 8.23, 13.1], [3.26, 5.38, 13.06], [2.48, 2.39, 13.07], [2.04, 10.37, 13.04], [1.15, 7.57, 13.07], [0.37, 4.58, 12.91], [-5.8, 11.02, 13.11], [-0.95, 9.59, 13.08], [-1.89, 6.72, 13.13], [-3.84, 8.87, 13.1], [-4.21, 4.33, 14.56], [4.52, 6.52, 14.57], [3.7, 3.63, 14.52], [2.44, 8.68, 14.56], [1.6, 5.81, 14.49], [0.81, 2.9, 14.52], [0.35, 10.82, 14.52], [-0.5, 7.93, 14.55], [-1.3, 5.04, 14.53], [-2.1, 2.14, 14.59], [-2.56, 10.1, 14.56], [-3.42, 7.22, 14.6], [-5.45, 9.37, 14.59], [-2.53, 3.84, 15.98], [-4.63, 6.01, 15.96], [5.37, 3.13, 15.95], [-6.7, 8.18, 15.96], [3.28, 5.3, 15.94], [2.46, 2.42, 15.95], [2.04, 10.33, 15.95], [1.19, 7.46, 15.95], [0.38, 4.58, 15.92], [-5.86, 11.06, 15.96], [-0.88, 9.62, 15.95], [-1.71, 6.73, 15.97], [-3.79, 8.9, 15.97], [-4.19, 4.32, 17.4], [-6.28, 6.49, 17.39], [3.72, 3.62, 17.39], [2.45, 8.65, 17.39], [1.63, 5.78, 17.38], [0.81, 2.9, 17.38], [0.38, 10.82, 17.39], [-0.45, 7.93, 17.4], [-1.27, 5.04, 17.39], [-7.52, 11.53, 17.4], [-2.52, 10.1, 17.39], [-3.36, 7.2, 17.4], [-5.44, 9.37, 17.39], [-2.51, 3.84, 18.83], [-4.59, 6.0, 18.83], [5.39, 3.12, 18.83], [-6.68, 8.17, 18.82], [3.31, 5.3, 18.82], [-2.93, 11.78, 18.82], [-8.76, 10.33, 18.83], [1.22, 7.45, 18.83], [0.41, 4.57, 18.82], [-5.84, 11.05, 18.82], [-0.86, 9.61, 18.83], [-1.68, 6.72, 18.84], [-3.76, 8.89, 18.82], [-5.39, 9.36, 2.24], [-1.36, 2.3, 2.26], [-2.67, 4.66, 2.27], [-4.01, 7.04, 2.26], [-2.7, 9.4, 2.26], [1.34, 2.34, 2.28], [0.02, 4.67, 2.22], [-1.33, 7.02, 2.23], [-0.0, 9.36, 2.27], [4.05, 2.36, 2.34], [2.73, 4.69, 2.27], [1.38, 7.02, 2.22], [2.73, 9.33, 2.26], [6.78, 2.29, 2.33], [5.47, 4.69, 2.32], [4.12, 7.02, 2.24], [4.11, 8.57, 4.37], [8.16, 1.52, 4.4], [6.81, 3.88, 4.4], [5.47, 6.24, 4.37], [-4.01, 8.6, 4.37], [0.02, 1.55, 4.38], [-1.3, 3.88, 4.36], [-2.66, 6.25, 4.36], [-1.32, 8.59, 4.36], [2.73, 1.55, 4.39], [1.38, 3.9, 4.37], [0.05, 6.22, 4.33], [1.39, 8.57, 4.36], [5.45, 1.54, 4.42], [4.11, 3.9, 4.41], [2.76, 6.24, 4.34], [2.77, 9.29, 6.53], [6.85, 2.37, 6.59], [5.51, 4.66, 6.54], [4.13, 7.0, 6.5], [-5.35, 9.35, 6.53], [-1.32, 2.35, 6.57], [-2.65, 4.63, 6.42], [-4.0, 7.03, 6.51], [-2.63, 9.34, 6.54], [1.39, 2.31, 6.52], [0.02, 4.64, 6.53], [-1.27, 7.03, 6.48], [0.06, 9.34, 6.53], [4.11, 2.32, 6.54], [2.78, 4.67, 6.49], [1.45, 7.0, 6.46], [4.16, 8.5, 8.66], [8.18, 1.3, 8.7], [5.48, 6.23, 8.65], [-4.01, 8.65, 8.68], [0.03, 1.55, 8.65], [-2.41, 3.67, 8.8], [-1.25, 8.64, 8.7], [2.75, 1.54, 8.65], [1.48, 3.84, 8.56], [0.16, 6.25, 8.55], [1.44, 8.47, 8.65], [5.48, 1.55, 8.65], [4.15, 3.86, 8.66], [2.83, 6.19, 8.6], [2.77, 9.1, 10.88], [6.86, 2.42, 10.73], [5.71, 4.63, 10.65], [4.22, 6.9, 10.85], [-5.39, 9.36, 10.85], [-1.37, 2.31, 10.87], [-2.57, 4.9, 11.12], [-3.89, 7.13, 10.92], [-2.57, 9.44, 10.84], [1.31, 2.37, 10.8], [-0.15, 4.54, 10.33], [-0.94, 7.1, 10.91], [0.19, 9.46, 10.78], [4.23, 2.33, 10.83], [2.73, 4.54, 10.74], [1.53, 6.76, 10.73], [-2.6, 6.19, 8.74]]}, "run_times": ["search for forms and paths on the learned potential PET-MAD, 17 runs (95 to 187 atoms): 2 to 2,544 s each on 8 vCPUs (AMD EPYC, Intel Xeon).", "search for forms and paths on the learned potential PET-MAD, 2 runs (186 to 188 atoms): 5,707 to 7,893 s each on 16 vCPUs (AMD EPYC, Intel Xeon).", "force constants on the learned potential PET-MAD, from which DFT's optimiser starts, 15 runs (186 to 187 atoms): 54 to 317 s each on 8 vCPUs (AMD EPYC, Intel Xeon).", "r²SCAN relaxations of forms, paths and saddles in the DFT code, 19 runs (186 to 187 atoms): 15 to 137 s each on one H100.", "r²SCAN single point, with a search for lower electronic states, in the DFT code, 9 runs (186 to 187 atoms): 94 to 114 s each on one H100.", "PBEsol stresses of the perfect crystal, for its lattice, in the DFT code (2 atoms): 13 s on 16 vCPUs (AMD EPYC).", "PBEsol single point, with a search for lower electronic states, in the DFT code, 4 runs (186 to 187 atoms): 45 to 60 s each on one H100.", "RPBE stresses of the perfect crystal, for its lattice, in the DFT code (2 atoms): 13 s on 16 vCPUs (AMD EPYC).", "RPBE single point, with a search for lower electronic states, in the DFT code, 4 runs (186 to 187 atoms): 49 to 54 s each on one H100.", "r²SCAN single point, with a search for lower electronic states, in the DFT code (187 atoms): 1,473 s on 16 vCPUs (AMD EPYC).", "PBEsol single point, with a search for lower electronic states, in the DFT code (187 atoms): 732 s on 16 vCPUs (AMD EPYC).", "RPBE single point, with a search for lower electronic states, in the DFT code (187 atoms): 867 s on 16 vCPUs (AMD EPYC).", "r²SCAN relaxations of forms, paths and saddles in the DFT code, 8 runs (95 to 96 atoms): 246 to 879 s each on 8 vCPUs (AMD EPYC 9755).", "r²SCAN single point, with a search for lower electronic states, in the DFT code, 8 runs (95 to 96 atoms): 584 to 1,432 s each on 8 vCPUs (AMD EPYC, AMD EPYC 9755).", "PBEsol single point, with a search for lower electronic states, in the DFT code, 4 runs (95 to 96 atoms): 355 to 747 s each on 8 vCPUs (AMD EPYC, AMD EPYC 9755).", "RPBE single point, with a search for lower electronic states, in the DFT code, 4 runs (95 to 96 atoms): 338 to 799 s each on 8 vCPUs (AMD EPYC, AMD EPYC 9755)."]}